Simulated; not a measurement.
{"formula": "Sr2PdPt4Sn3", "space_group": "P-4m2", "property": "Mössbauer parameters", "of": {"nucleus": "119Sn"}, "method": {"name": "r²SCAN", "program": "dft", "known_error": "In our tests its isomer shifts missed 27 measured ones by 0.12 mm/s on average, and its splittings were typically a quarter off, and too large for tin(II)."}, "notes": ["The parameters are for atoms at rest. Velocities are for the γ ray of 23.87 keV. The splitting has the sign of eQVzz, for the excited level's tabulated quadrupole moment Q of −132 mb (Stone, IAEA, INDC(NDS)-0833, 2021). A site's number counts its element's sites in the structure's order.", "The isomer shift is against CaSnO₃ or SnO₂, from the density at the nucleus by a straight line that is fitted to the measured shifts of 27 sites. How well it ranks similar crystals hasn't been tested.", "Spin–orbit coupling is left out, which can move the gradients at and beside Pt and Sn. In our tests it moved some heavy elements' by next to nothing, and Bi's in Bi₂Se₃ by over half."], "values": {"sites": {"Sn1": {"isomer_shift_mm_per_s": 1.86, "quadrupole_splitting_mm_per_s": 0.68, "Vzz_1e21_V_per_m2": -8.17, "asymmetry": 0, "Vzz_axis": "along c"}, "Sn2": {"isomer_shift_mm_per_s": 1.62, "quadrupole_splitting_mm_per_s": 0.59, "Vzz_1e21_V_per_m2": -7.1, "asymmetry": 0.06, "Vzz_axis": "along c (towards a neighbouring Pt)"}}, "mean_isomer_shift_mm_per_s": 1.7}, "structure": {"cell": {"a": 4.405, "c": 11.43}, "sites": [["Sr", "2g", 0, 0.5, 0.239], ["Pd", "1a", 0, 0, 0], ["Pt", "1c", 0.5, 0.5, 0.5], ["Pt", "1d", 0, 0, 0.5], ["Pt", "2g", 0, 0.5, 0.8587], ["Sn", "1b", 0.5, 0.5, 0], ["Sn", "2g", 0, 0.5, 0.6304]], "relaxed_in": "r²SCAN", "starting_structure": "a calculated one from the Alexandria database"}, "ground_state": {"method": "r²SCAN", "program": "dft", "energy_above_hull_meV_per_atom": 65, "magnetic_order": "none"}, "notes_on_the_results": {"notes": ["By Löwdin's projections, Sn1's valence shell holds 1.42 s and 2.68 p electrons, of which the p orbital along the axis of Vzz holds 0.95 electrons, and the two across it 0.86 each on average; Sn2's valence shell holds 1.35 s and 2.80 p electrons, of which the p orbital along the axis of Vzz holds 0.95 electrons, and the two across it 0.93 each on average. These counts move charge from anions to cations, so they compare only between sites with like neighbours, and to about 0.03 electron. In our tests an imbalance of under 0.2 electron followed the gradient poorly. In a few test crystals an s electron was worth about +3.6 mm/s of shift, and a p electron −0.4."]}, "run_times": {"this_property": ["r²SCAN single point with electric field gradients (10 atoms, 1,690 k-points): 41 s on 16 vCPUs (AMD EPYC).", "r²SCAN single point with electric field gradients (10 atoms, 800 k-points): 59 s on 4 vCPUs (AMD EPYC).", "r²SCAN single point (10 atoms, 384 k-points): 51 s on 4 vCPUs (AMD EPYC).", "Together these used 18 vCPU-minutes."]}}